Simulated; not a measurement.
{"material": "amorphous Hf₀.₇B₀.₃O₁.₈₅ on monolayer MoS₂", "family": "amorphous insulators on monolayer channels", "design": {"channel": "MoS2", "host": "Hf", "guest": "B", "share": 0.3, "nitrogen": 0}, "what": "one cell of amorphous Hf₀.₇B₀.₃O₁.₈₅", "formula": "Hf28B12O74", "method": "Quenched from the melt with the learned potential PET-MAD, which also gave the vibrations, and relaxed with its cell in r²SCAN (our DFT code). The gap with vibrations is from one snapshot, so its difference from the gap at rest is noisy. A gap is at Γ. It passes over one filled level for every 20 anions, and up to as many empty ones that are spread over fewer than ten atoms. The optical permittivity is from r²SCAN in VASP.", "check_against_measurements": {"summary": "This method failed its check, against 20 barriers for holes by photoemission on MoS₂ and WS₂ of one or more layers. A change of insulator was 1.31 eV off (root mean square), where 0.5 was allowed and predicting no change gives 1.28. The values were 1.0 eV off, and the worst, one each of TiO₂ and ZnO, 2.5 eV. Three changes of channel on silica were 0.95 eV off, against 0.57. Six conduction edges by internal photoemission were from 0.4 eV too low to 1.4 eV too high. These figures are from before hydrogen was tethered to the anions in the melt. The channel's gap, which the barrier for electrons subtracts, is unchecked, as are the density, the permittivity and the bonds.", "properties": {}}, "caveats": ["By our own rule, a cell is partly crystallised if its cations' strongest Bragg peak is over half a perfect crystal's. Glassy ones have 0.15 to 0.4 of it, and some lie between.", "The hybrid's gaps of these glasses can miss those of real films by about 2 eV either way. Silica's is 9.9 eV against a measured 8.9 (Afanas'ev and Stesmans, 2000)."], "quench_ps": 13.8, "partly_crystallised": false, "density_g_cm3": 6.88, "optical_permittivity_zz": 3.352, "gap_ev": {"r2scan": 4.677, "hse06": 5.816, "dielectric_dependent_pbe0": 7.056, "dielectric_dependent_pbe0_with_vibrations": 7.192}, "cations": {"B": {"anions_around": 3.167, "median_bond_angstrom": 1.388}, "Hf": {"anions_around": 6.464, "median_bond_angstrom": 2.108}}, "largest_force_left_ev_angstrom": 0.093, "structure_from_learned_potential": {"lattice_angstrom": [[11.48, 0.0, 0.0], [0.0, 11.48, 0.0], [0.0, 0.0, 11.48]], "sites_fractional": [["O", 0.0173, 0.9407, 0.1465], ["O", 0.4623, 0.5676, 0.6171], ["O", 0.4069, 0.727, 0.0685], ["Hf", 0.4882, 0.254, 0.379], ["O", 0.4113, 0.4326, 0.8669], ["Hf", 0.6704, 0.6481, 0.3826], ["Hf", 0.3798, 0.2848, 0.9926], ["O", 0.7952, 0.7985, 0.2771], ["Hf", 0.4211, 0.6953, 0.2644], ["O", 0.6637, 0.9611, 0.1807], ["O", 0.7925, 0.1067, 0.0711], ["O", 0.0112, 0.6139, 0.1657], ["O", 0.181, 0.9654, 0.7949], ["O", 0.1983, 0.533, 0.4356], ["O", 0.2868, 0.7276, 0.3753], ["Hf", 0.5791, 0.9503, 0.3488], ["B", 0.5068, 0.3756, 0.17], ["Hf", 0.0847, 0.643, 0.8065], ["O", 0.9358, 0.4359, 0.0911], ["Hf", 0.3882, 0.9274, 0.085], ["O", 0.1961, 0.5536, 0.6643], ["B", 0.4951, 0.7322, 0.9824], ["B", 0.6779, 0.3363, 0.9376], ["Hf", 0.347, 0.5565, 0.0117], ["O", 0.6414, 0.5259, 0.5101], ["O", 0.3029, 0.5813, 0.1908], ["O", 0.3206, 0.7819, 0.6157], ["O", 0.9294, 0.8605, 0.5882], ["Hf", 0.9, 0.8145, 0.4233], ["O", 0.046, 0.7473, 0.3694], ["O", 0.551, 0.3532, 0.6665], ["O", 0.4289, 0.2178, 0.5505], ["B", 0.4163, 0.0963, 0.5422], ["O", 0.479, 0.2602, 0.1598], ["O", 0.9706, 0.2022, 0.814], ["O", 0.7496, 0.5079, 0.2924], ["Hf", 0.7745, 0.1593, 0.4145], ["O", 0.5714, 0.8199, 0.9956], ["B", 0.0107, 0.494, 0.1628], ["O", 0.1304, 0.1091, 0.3036], ["O", 0.1249, 0.3093, 0.6931], ["B", 0.984, 0.7772, 0.6499], ["O", 0.9355, 0.6735, 0.6878], ["O", 0.9037, 0.1661, 0.5209], ["O", 0.1231, 0.0851, 0.626], ["Hf", 0.8784, 0.2548, 0.1095], ["Hf", 0.6175, 0.1358, 0.1138], ["B", 0.6565, 0.3277, 0.6042], ["B", 0.6926, 0.4189, 0.2498], ["O", 0.5666, 0.4064, 0.2718], ["O", 0.4742, 0.4451, 0.0835], ["O", 0.1255, 0.1001, 0.9671], ["Hf", 0.3153, 0.6368, 0.5381], ["O", 0.238, 0.6001, 0.8838], ["Hf", 0.132, 0.145, 0.795], ["Hf", 0.8541, 0.9795, 0.202], ["O", 0.9615, 0.97, 0.3575], ["O", 0.8708, 0.1609, 0.2674], ["O", 0.4772, 0.0686, 0.0425], ["O", 0.4734, 0.5999, 0.4136], ["O", 0.3632, 0.0277, 0.6163], ["O", 0.2522, 0.2048, 0.0995], ["O", 0.5932, 0.673, 0.2215], ["O", 0.6508, 0.2625, 0.5005], ["Hf", 0.6987, 0.7723, 0.1133], ["B", 0.1438, 0.1722, 0.0543], ["O", 0.2691, 0.9801, 0.1859], ["O", 0.4582, 0.868, 0.2431], ["O", 0.8495, 0.8461, 0.0637], ["O", 0.3303, 0.2844, 0.3254], ["O", 0.7427, 0.9931, 0.4118], ["Hf", 0.0166, 0.7751, 0.0635], ["O", 0.7978, 0.3262, 0.9603], ["B", 0.4344, 0.3392, 0.5969], ["O", 0.1598, 0.7724, 0.1722], ["Hf", 0.2412, 0.4178, 0.7997], ["O", 0.4664, 0.0652, 0.4351], ["O", 0.6765, 0.6179, 0.724], ["Hf", 0.9494, 0.3534, 0.7374], ["O", 0.1093, 0.8099, 0.9148], ["O", 0.2545, 0.4073, 0.0079], ["O", 0.7336, 0.3281, 0.1847], ["O", 0.8569, 0.4941, 0.789], ["O", 0.7374, 0.628, 0.0337], ["Hf", 0.1733, 0.2704, 0.264], ["O", 0.0997, 0.7848, 0.6805], ["O", 0.6147, 0.1497, 0.2952], ["Hf", 0.1356, 0.4136, 0.5472], ["O", 0.4655, 0.404, 0.4875], ["Hf", 0.221, 0.9226, 0.6206], ["O", 0.4872, 0.6427, 0.9048], ["O", 0.0647, 0.4601, 0.8324], ["O", 0.3301, 0.3765, 0.6447], ["O", 0.1117, 0.2792, 0.437], ["O", 0.7599, 0.3672, 0.6457], ["Hf", 0.8, 0.5555, 0.6265], ["Hf", 0.5453, 0.5247, 0.7773], ["Hf", 0.1534, 0.6281, 0.2877], ["B", 0.1969, 0.8917, 0.8883], ["O", 0.9707, 0.4475, 0.583], ["B", 0.5159, 0.5209, 0.5081], ["O", 0.5974, 0.2548, 0.9678], ["O", 0.1649, 0.9468, 0.4579], ["O", 0.5958, 0.8027, 0.4274], ["O", 0.0537, 0.229, 0.115], ["O", 0.2779, 0.2409, 0.852], ["O", 0.6544, 0.444, 0.8929], ["Hf", 0.1393, 0.9212, 0.2795], ["Hf", 0.8383, 0.5186, 0.9575], ["O", 0.966, 0.6461, 0.9417], ["O", 0.0896, 0.443, 0.2377], ["Hf", 0.0567, 0.1045, 0.4673], ["O", 0.2987, 0.8911, 0.9438], ["O", 0.817, 0.6654, 0.4812]]}, "structure_after_r2scan": {"lattice_angstrom": [[11.75, -0.261, -0.167], [-0.261, 11.153, 0.061], [-0.167, 0.061, 11.634]], "sites_fractional": [["O", 0.0037, 0.9409, 0.1756], ["O", 0.4772, 0.5815, 0.6104], ["O", 0.4049, 0.7237, 0.0469], ["Hf", 0.4854, 0.2498, 0.3812], ["O", 0.3925, 0.4076, 0.9036], ["Hf", 0.6869, 0.6796, 0.3885], ["Hf", 0.3532, 0.2464, 0.9996], ["O", 0.8111, 0.806, 0.3086], ["Hf", 0.4386, 0.672, 0.2477], ["O", 0.653, 0.9501, 0.1719], ["O", 0.7827, 0.1146, 0.1051], ["O", 0.0069, 0.63, 0.1766], ["O", 0.157, 0.9575, 0.7862], ["O", 0.1955, 0.5489, 0.4224], ["O", 0.3124, 0.7236, 0.3524], ["Hf", 0.5654, 0.9589, 0.3375], ["B", 0.5229, 0.4016, 0.1659], ["Hf", 0.0616, 0.6213, 0.8413], ["O", 0.9187, 0.4481, 0.1016], ["Hf", 0.3539, 0.9161, 0.0971], ["O", 0.239, 0.5208, 0.6332], ["B", 0.4847, 0.7258, 0.9581], ["B", 0.6656, 0.3083, 0.941], ["Hf", 0.3432, 0.5366, 0.0175], ["O", 0.6516, 0.5424, 0.5143], ["O", 0.291, 0.587, 0.1767], ["O", 0.3037, 0.7834, 0.5846], ["O", 0.0132, 0.844, 0.5922], ["Hf", 0.9368, 0.809, 0.4344], ["O", 0.0729, 0.7644, 0.3595], ["O", 0.5811, 0.3414, 0.6556], ["O", 0.4252, 0.2188, 0.5534], ["B", 0.4117, 0.0918, 0.5485], ["O", 0.5063, 0.3, 0.1019], ["O", 0.9525, 0.1962, 0.7805], ["O", 0.7477, 0.5305, 0.3046], ["Hf", 0.7981, 0.1946, 0.4066], ["O", 0.5687, 0.8117, 0.9612], ["B", 0.0025, 0.5066, 0.1652], ["O", 0.1294, 0.1202, 0.2892], ["O", 0.128, 0.3083, 0.6652], ["B", 0.0195, 0.7536, 0.6706], ["O", 0.9335, 0.6799, 0.7134], ["O", 0.9235, 0.2075, 0.5189], ["O", 0.1118, 0.0828, 0.6161], ["Hf", 0.8788, 0.2618, 0.1381], ["Hf", 0.6015, 0.1207, 0.0995], ["B", 0.672, 0.326, 0.5866], ["B", 0.7054, 0.4227, 0.2849], ["O", 0.5845, 0.3899, 0.2737], ["O", 0.4848, 0.5096, 0.1367], ["O", 0.0745, 0.0863, 0.9499], ["Hf", 0.3328, 0.6375, 0.5165], ["O", 0.2236, 0.5673, 0.8952], ["Hf", 0.1075, 0.1382, 0.7813], ["Hf", 0.8411, 0.979, 0.2286], ["O", 0.9546, 0.9808, 0.3932], ["O", 0.9094, 0.1621, 0.2807], ["O", 0.4413, 0.0694, 0.0463], ["O", 0.4891, 0.6011, 0.4057], ["O", 0.3506, 0.0261, 0.6204], ["O", 0.2204, 0.1589, 0.0822], ["O", 0.6124, 0.6968, 0.225], ["O", 0.6564, 0.2629, 0.4847], ["Hf", 0.6819, 0.7762, 0.0888], ["B", 0.1086, 0.1544, 0.0382], ["O", 0.2941, 0.9928, 0.2248], ["O", 0.46, 0.8544, 0.2287], ["O", 0.8389, 0.846, 0.0795], ["O", 0.3445, 0.2799, 0.2997], ["O", 0.7342, 0.0331, 0.371], ["Hf", 0.004, 0.7873, 0.0756], ["O", 0.7632, 0.3309, 0.0129], ["B", 0.462, 0.3352, 0.6044], ["O", 0.1699, 0.7975, 0.1572], ["Hf", 0.2436, 0.4126, 0.778], ["O", 0.4657, 0.0607, 0.4471], ["O", 0.6723, 0.5948, 0.7431], ["Hf", 0.9437, 0.3496, 0.7046], ["O", 0.0839, 0.8121, 0.9239], ["O", 0.277, 0.3733, 0.0854], ["O", 0.7741, 0.325, 0.2736], ["O", 0.8595, 0.474, 0.7962], ["O", 0.7141, 0.6209, 0.0215], ["Hf", 0.1863, 0.2827, 0.2337], ["O", 0.126, 0.7332, 0.7147], ["O", 0.5637, 0.1437, 0.266], ["Hf", 0.1225, 0.4281, 0.5272], ["O", 0.4731, 0.4075, 0.4948], ["Hf", 0.2051, 0.9182, 0.6153], ["O", 0.4697, 0.6269, 0.8886], ["O", 0.068, 0.4458, 0.8075], ["O", 0.3981, 0.3769, 0.6949], ["O", 0.1295, 0.2973, 0.4111], ["O", 0.7772, 0.3713, 0.6197], ["Hf", 0.7933, 0.5657, 0.6399], ["Hf", 0.5292, 0.5004, 0.7767], ["Hf", 0.1669, 0.6404, 0.2741], ["B", 0.1699, 0.8947, 0.8889], ["O", 0.9728, 0.4754, 0.5711], ["B", 0.5287, 0.5307, 0.5095], ["O", 0.6117, 0.2005, 0.939], ["O", 0.176, 0.9695, 0.4518], ["O", 0.6031, 0.8239, 0.4329], ["O", 0.0415, 0.2345, 0.0953], ["O", 0.2427, 0.2391, 0.8549], ["O", 0.6395, 0.4124, 0.8853], ["Hf", 0.1483, 0.9378, 0.2826], ["Hf", 0.8111, 0.5086, 0.958], ["O", 0.9474, 0.6362, 0.963], ["O", 0.0882, 0.4509, 0.2247], ["Hf", 0.0633, 0.124, 0.454], ["O", 0.2676, 0.9072, 0.9489], ["O", 0.8234, 0.6899, 0.5084]]}, "run_times": ["r²SCAN and HSE06 on the channel in our DFT code, 2 runs (3 to 12 atoms): 8 to 30 s each on 16 vCPUs (AMD EPYC, Intel Xeon).", "melt, quench and vibrations of the glass with PET-MAD, 6 runs (114 atoms): 2,538 to 2,713 s each on 4 vCPUs (AMD EPYC).", "r²SCAN relaxation of the glass in our DFT code, 6 runs (114 atoms): 170 to 969 s each on 16 vCPUs (AMD EPYC, Intel Xeon).", "levels of the glass in our DFT code, once with HSE06 and twice with dielectric-dependent PBE0, 6 runs (114 atoms): 505 to 909 s each on 16 vCPUs (AMD EPYC, Intel Xeon).", "melt and quench of the film with PET-MAD, 16 runs (126 atoms): 1,660 to 2,568 s each on 4 vCPUs (AMD EPYC).", "relaxation of the sheet on the film with PET-MAD and D3, 16 runs (162 atoms): 400 to 730 s each on 4 vCPUs (AMD EPYC).", "r²SCAN+rVV10 relaxation of the stack in our DFT code, 16 runs (162 atoms): 93 to 201 s each on 16 vCPUs (AMD EPYC, Intel Xeon)."]}